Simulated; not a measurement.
{"formula": "Cs2LiYF6", "space_group": "Fm-3m", "property": "electric field gradients and quadrupole couplings", "method": {"name": "r²SCAN", "program": "dft", "known_error": "In our tests on 74 crystals, 83 quadrupole couplings of various elements lay typically 10% from the measured ones, and within 25% four times in five, though small ones can be far off."}, "notes": ["The gradients are for atoms at rest. Vzz is the tensor's principal value of largest size.", "The remaining notes are on the crystal's structure and ground state.", "The gap of a halide in r²SCAN is typically 25 to 35% too narrow, by our tests."], "values": {"sites": {"Cs": {"Vzz_1e21_V_per_m2": 0.0}, "Li": {"Vzz_1e21_V_per_m2": 0.0}, "Y": {"Vzz_1e21_V_per_m2": 0.0}, "F": {"Vzz_1e21_V_per_m2": 2.16, "asymmetry": 0.0, "Vzz_axis": "along ⟨100⟩ (along its bonds to Li and Y)"}}}, "structure": {"cell": {"a": 8.8}, "sites": [["Cs", "8c", 0.25, 0.25, 0.25], ["Li", "4a", 0, 0, 0], ["Y", "4b", 0.5, 0.5, 0.5], ["F", "24e", 0.2514, 0, 0]], "relaxed_in": "r²SCAN", "starting_structure": "a calculated one from the Materials Project"}, "ground_state": {"method": "r²SCAN", "program": "dft", "energy_above_hull_meV_per_atom": 31, "magnetic_order": "none"}, "notes_on_the_results": {"notes": ["Among the atoms of F, Vzz lies along 3 different directions.", "By Löwdin's projections, F's p orbital along the axis of Vzz holds 1.87 electrons, and the two across it 1.88 each on average. These counts move charge from anions to cations, so they compare only between sites with like neighbours, and to about 0.03 electron. In our tests an imbalance of under 0.2 electron followed the gradient poorly."]}, "run_times": {"this_property": ["r²SCAN single point with electric field gradients (10 atoms, 6×6×6 k-mesh): 6 s on 4 vCPUs (Intel Xeon).", "r²SCAN single point (10 atoms, 6×6×6 k-mesh): 6 s on 4 vCPUs (Intel Xeon).", "Together these used 48 vCPU-seconds."]}}